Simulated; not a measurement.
{"formula": "HfCo2Pd", "space_group": "P4/mmm", "property": "electric field gradients and quadrupole couplings", "method": {"name": "r²SCAN", "program": "our DFT code", "known_error": "In our tests on 74 crystals, none a known magnet or with a U, 83 quadrupole couplings lay typically 10% from the measured ones, but small ones can be far off, and in four salts with nearly degenerate d orbitals Fe's Mössbauer splittings were mostly 1.6 to 3 times too large."}, "notes": ["The gradients are for atoms at rest. Vzz is the tensor's principal value of largest size. A coupling is the size of eQVzz/h, for the isotope's tabulated quadrupole moment Q (Stone, IAEA, INDC(NDS)-0833, 2021).", "Spin–orbit coupling is left out, which can move the gradients at and beside Hf. In our tests it moved some heavy elements' by next to nothing, and Bi's in Bi₂Se₃ by over half.", "The gradient at Pd is what is left of large parts that cancel. In our repeats of gradients over 0.3 × 10²¹ V/m² that passed our other checks, our DFT code's and VASP's sizes differed by over a quarter at 3 of 36 sites of Pd and 12 of 55 of Pt.", "The gradients are those of the magnetic state, whose order, uneven filling of the orbitals or slight distortion can give a site a gradient or an asymmetry that the structure's symmetry forbids. Where it makes a site's atoms differ, the largest is given. An NQR line leaves out the hyperfine field of that order, which would split it.", "The remaining notes are on the crystal's structure and ground state.", "r²SCAN puts the magnetic metals Cr, Fe and Co too low in energy beside many of their compounds, so one that has been made can seem unstable, most of all where that element is among its competing phases.", "r²SCAN can give a metal moments that are too large, or that the real one lacks, and can choose the wrong order."], "caution": "Some of these results are doubtful; see the notes after them.", "structure": {"cell": {"a": 3.799, "c": 3.871}, "sites": [["Hf", "1a", 0, 0, 0], ["Co", "2e", 0, 0.5, 0.5], ["Pd", "1c", 0.5, 0.5, 0]], "relaxed_in": "r²SCAN", "starting_structure": "a calculated one from the Alexandria database"}, "values": {"sites": {"Hf": {"Vzz_1e21_V_per_m2": 0.34, "asymmetry": 0.0, "isotope": "177Hf", "quadrupole_coupling_size_MHz": 28.0, "highest_NQR_line_MHz": 6.0}, "Co": {"Vzz_1e21_V_per_m2": 4.43, "asymmetry": 0.13, "Vzz_axis": "at right angles to c", "isotope": "59Co", "quadrupole_coupling_size_MHz": 44.9, "highest_NQR_line_MHz": 9.62}, "Pd": {"Vzz_1e21_V_per_m2": -7.81, "asymmetry": 0.0, "isotope": "105Pd", "quadrupole_coupling_size_MHz": 125, "highest_NQR_line_MHz": 37.4}}}, "ground_state": {"method": "r²SCAN", "program": "our DFT code", "energy_above_hull_meV_per_atom": 144, "magnetic_order": "ferromagnetic"}, "notes_on_the_results": {"notes": ["Among the atoms of Co, Vzz lies along 2 different directions.", "By Löwdin's projections, Co's d orbitals hold 7.83 electrons, and dxy + dx²−y² − (dxz + dyz)/2 − dz² is +0.12, with z along the axis of Vzz. These counts move charge from anions to cations, so they compare only between sites with like neighbours, and to about 0.03 electron. A positive imbalance makes Vzz more positive, but uneven p orbitals, which aren't counted, often outweigh it.", "At Hf and Pd, a coarser mesh of k-points may change the gradient by up to a quarter, or by 0.04 × 10²¹ V/m² where it is small."]}, "run_times": {"this_property": ["Our DFT code, r²SCAN single point with electric field gradients, 2 runs (4 atoms, spin-polarised): 35 s (6,750 k-points) and 80 s (17,640 k-points) on 16 vCPUs (AMD EPYC).", "Our DFT code, r²SCAN single point (4 atoms, 3,888 k-points, spin-polarised): 2.8 min on 4 vCPUs (Intel Xeon).", "Together these used 42 vCPU-minutes."]}}